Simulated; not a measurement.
{"formula": "LiAuSn", "space_group": "P6_3/mmc", "property": "electric field gradients and quadrupole couplings", "method": {"name": "r²SCAN", "program": "dft", "known_error": "These runs use's own PAW data, which differ from the ground state's."}, "notes": ["The gradients are for atoms at rest. Vzz is the tensor's principal value of largest size. A coupling is the size of eQVzz/h, for the isotope's tabulated quadrupole moment Q (Stone, IAEA, INDC(NDS)-0833, 2021).", "Spin–orbit coupling is left out, which can move the gradients at and beside Au and Sn. In our tests it moved some heavy elements' by next to nothing, and Bi's in Bi₂Se₃ by over half."], "caution": "Some of these results are doubtful; see the notes after them.", "structure": {"cell": {"a": 4.714, "c": 6.021}, "sites": [["Li", "2a", 0, 0, 0], ["Au", "2c", "1/3", "2/3", 0.25], ["Sn", "2d", "1/3", "2/3", 0.75]], "relaxed_in": "r²SCAN", "starting_structure": "a measured one from the Crystallography Open Database"}, "values": {"sites": {"Li": {"Vzz_1e21_V_per_m2": 0.01}, "Au": {"Vzz_1e21_V_per_m2": 19.4, "asymmetry": 0.0, "Vzz_axis": "along c (towards a neighbouring Sn)", "isotope": "197Au", "quadrupole_coupling_size_MHz": 256, "highest_NQR_line_MHz": 128}, "Sn": {"Vzz_1e21_V_per_m2": 21.0, "asymmetry": 0.0}}}, "ground_state": {"method": "r²SCAN", "program": "dft", "energy_above_hull_meV_per_atom": 0, "magnetic_order": "none"}, "notes_on_the_results": {"notes": ["By Löwdin's projections in the DFT code, Au's d orbitals hold 9.66 electrons, and dxy + dx²−y² − (dxz + dyz)/2 − dz² is 0.00, with z along the axis of Vzz. These counts move charge from anions to cations, so they compare only between sites with like neighbours, and to about 0.03 electron. A positive imbalance makes Vzz more positive, but uneven p orbitals, which aren't counted, often outweigh it.", "The gradient at Au is less sure than the known error says. Those of linear gold(I) were 11 to 38% too small, and those of square-planar gold(III) up to 1.9 mm/s off, most of all where the measured one is near zero.", "At Li and Sn, a coarser mesh of k-points may change the gradient by up to a quarter, or by 0.04 × 10²¹ V/m² where it is small.", "At Li the asymmetry comes out as 0.00, and 7Li's coupling and highest NQR line as 0.0085 and 0.0042 MHz. Only Vzz is given as a value, and it shows only that the gradient is near zero, since in a metal so small a one may be mostly the k-mesh's noise."]}, "run_times": {"this_property": ["r²SCAN single point with electric field gradients (6 atoms, 4,046 k-points): 56 s on 4 vCPUs (Intel Xeon).", "r²SCAN single point with electric field gradients on a coarser k-mesh as a check (6 atoms, 2,156 k-points): 17 s on 4 vCPUs (Intel Xeon).", "r²SCAN single point (6 atoms, 968 k-points): 11 s on 4 vCPUs (AMD EPYC).", "Together these used 5.6 vCPU-minutes."]}}